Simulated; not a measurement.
{"formula": "Sc2Ru3Ga", "space_group": "R-3m", "property": "magnetocrystalline anisotropy and orbital moments", "method": {"name": "r²SCAN with spin–orbit coupling, in the projected form, by second variation, summed by tetrahedra, without the spins' canting", "program": "dft", "known_error": "On 20 ferromagnetic metals in our tests, given their measured structures and orders, it had the measured easy direction for 16 and the anisotropy constant within a factor of two for 10, but another order can reverse its sign. r²SCAN has no unique form for spins that can tilt. On 60 random magnets with small cells, in the DFT code but with smearing, older PAW data and coarser k-meshes, the spin–orbit part in its multicollinear form, which we trust less, differed from the projected form's by a median of 21%, and had the other sign for 6."}, "notes": ["The anisotropy field is 2K/M, the magnetic hardness is √(K/μ₀M²), and the bound on the energy product is for a coercivity as large as that field.", "The anisotropy is for 0 K, and includes the dipolar energy. We haven't tested the orbital moments against measurements.", "The remaining notes are on the crystal's structure and ground state.", "r²SCAN can give a metal moments that are too large, or that the real one lacks, and can choose the wrong order."], "caution": "The crystal's structure or ground state is in some doubt; see the notes after the results.", "structure": {"cell": {"a": 5.256, "c": 12.342}, "sites": [["Sc", "6c", 0, 0, 0.3762], ["Ru", "9d", 0.5, 0, 0.5], ["Ga", "3a", 0, 0, 0]], "relaxed_in": "r²SCAN", "starting_structure": "a calculated one from the Alexandria database"}, "values": {"anisotropy_constant_MJ_per_m3": 0.45, "anisotropy_energy_meV_per_magnetic_atom": 0.092, "easy_axis": "c", "direction_is_clear_of_the_k_point_error": true, "anisotropy_field_T": 5.0, "magnetic_hardness_parameter": 3.33, "bound_on_the_energy_product_kJ_per_m3": 10, "spin_magnetisation_T": 0.23, "orbital_moments_μB": {"spins along c": {"Sc": -0.004, "Ru": 0.042, "Ga": 0.001}, "spins along a": {"Sc": -0.008, "Ru": 0.045, "Ga": -0.003}}}, "ground_state": {"method": "r²SCAN", "program": "dft", "energy_above_hull_meV_per_atom": 42, "magnetic_order": "ferromagnetic"}, "notes_on_the_results": {"notes": ["Spin–orbit coupling is added to the collinear state by second variation. In r²SCAN the spin moments within atomic spheres are Sc −0.20, Ru 0.84 μB.", "The easy axis is c. Spins at right angles to it, along a, cost 0.092 meV per magnetic atom more, so K = 0.45 MJ/m³, to within about 0.03 from the k-points and how they are summed.", "In meV per magnetic atom, the energy along a less that along c is made of +0.105 from spin–orbit coupling in second variation with smearing, −0.007 from removing the smearing and −0.005 from the dipolar fields between the atoms (without a sample's shape). Half the change in each element's spin–orbit energy is Sc −0.001, Ru +0.107, Ga −0.009. That splits what two elements cause together equally between them, and would add up to the first part if second order were exact.", "Orbital moments are means over a site's atoms, projected on orthogonalised (Löwdin) atomic orbitals, in second variation, and positive where parallel to the atom's spin.", "The dipolar part is summed over the spin density of the run without spin–orbit coupling. It leaves out each atom's field on itself, taking an atom to be all the points that lie nearest to it.", "In its projected form, r²SCAN sees the spin density only along the direction that is being tested, so a tilt of the spins away from that direction has no exchange field. Symmetry lets the spins cant when they lie along some of these directions. The projected form leaves out the energy of that canting, which can exceed the whole anisotropy, and reverse its sign.", "The finest k-mesh has 3,456 points. The directions' energies are summed on it by tetrahedra, which have no smearing but converge more slowly with the k-mesh. The density, the spin and orbital moments and the elements' shares have a Gaussian smearing of 0.1 eV. The PAW data and the cutoff, of 495 eV, are the defaults of the DFT code.", "The remaining notes are on the crystal's structure and ground state.", "The ground state leaves out spin–orbit coupling, which is strong on Ru, and can change or remove the moments, and with them the order and any gap."]}, "run_times": {"this_property": ["r²SCAN single point (6 atoms, 432 k-points, spin-polarised): 17 s on 4 vCPUs (Intel Xeon).", "NumPy and SciPy, dipolar sum over the spin density: 4 s on 4 vCPUs (Intel Xeon).", "r²SCAN single point with force-theorem magnetic anisotropy, continued from the converged state (6 atoms, 432 k-points, 3,456-point k-mesh for the non-self-consistent bands, spin-polarised): 2.1 min on 4 vCPUs (Intel Xeon).", "Together these used 9.9 vCPU-minutes."]}}